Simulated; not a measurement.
{"formula": "Na2CO3", "space_group": "C2/m", "property": "elastic stiffness", "method": {"name": "r²SCAN, from the stresses under small strains with the atoms relaxed, at 0 K", "program": "dft", "known_error": "In our tests of r²SCAN on semiconductors and insulators without moments, the bulk modulus was typically 6% from the measured one (167 crystals), and the shear modulus 4%, mostly too high (57)."}, "notes": ["The remaining notes are on the crystal's structure and ground state.", "The gap in r²SCAN is typically 20 to 30% too narrow, by our tests."], "caution": "Some of these results are doubtful; see the notes after them.", "structure": {"cell": {"a": 8.813, "b": 5.276, "c": 5.949, "beta": 103.11}, "sites": [["Na", "2a", 0, 0, 0], ["Na", "2c", 0, 0, 0.5], ["Na", "4i", 0.3312, 0, 0.2603], ["C", "4i", 0.3361, 0, 0.7504], ["O", "4i", 0.2125, 0, 0.8312], ["O", "8j", 0.1017, 0.2892, 0.2914]], "relaxed_in": "r²SCAN", "starting_structure": "a calculated one from the Materials Project"}, "values": {"bulk_modulus_GPa": null, "shear_modulus_GPa": null, "young_modulus_GPa": null, "poisson_ratio": null, "elastically_stable": null, "elastic_constants_GPa": null, "density_g_per_cm3": 2.61}, "measured": ["The measured bulk modulus is 41 ± 2 GPa, in the incommensurately modulated phase, at room temperature, by x-ray diffraction under pressure, on a single crystal (Chrappan Soldavini et al., Acta Crystallographica Section B: Structural Science, Crystal Engineering and Materials, 2026).", "A bulk modulus that is fitted to volumes under pressure depends on how fast the fit lets it rise with pressure, and can be off by several per cent. At room temperature it also tends to lie below its value at 0 K.", "Measured: density 2.53 g/cm³ (specific gravity).", "Measured: density 2.533 g/cm³ (given as specific gravity).", "Measured: density 2.5 g/cm³ (powder, 298 K, approximate value)."], "ground_state": {"method": "r²SCAN", "program": "dft", "energy_above_hull_meV_per_atom": 0, "magnetic_order": "none"}, "notes_on_the_results": {"notes": ["Two cells with opposite strains lie on average 0.10 meV per atom lower than they would if their stress were linear in the strain, so the stresses give no reliable elastic constants. That happens where the structure is a shallow saddle at 0 K, so that a small strain of either sign tips its atoms off their places.", "A linear fit to the stresses all the same gives, in GPa, C₁₁ = 109, C₁₂ = 39.6, C₁₃ = 30.7, C₂₂ = 132, C₂₃ = 31.8, C₃₃ = 64.4, C₄₄ = −9.9, C₅₅ = 28.3, C₆₆ = 30.3, C₁₅ = −17.8, C₂₅ = −3.5, C₃₅ = −11.0, C₄₆ = −7.6 (atoms relaxed under strains of about 1%, x along a and y in the plane of a and b). By those the crystal would be mechanically unstable. These numbers may be far off, and don't count as results."]}, "run_times": {"this_property": ["r²SCAN relaxation in a fixed cell for the elastic constants, 9 runs (12 atoms, 144 k-points): from 7 s (5 steps) to 22 s (8 steps) on 16 vCPUs (AMD EPYC), summing to 2.1 min."]}}